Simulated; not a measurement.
{"formula": "HoMg2", "space_group": "P6_3/mmc", "property": "relaxed structure and formation energy", "method": {"name": "r²SCAN", "program": "our DFT code", "known_error": "On compounds of trivalent lanthanides with 4f in the core in our tests, it missed measured volumes by 1.5% and five formation enthalpies by 0.1 eV per atom on average. Its competing phases and elements may have used one too. Put on one zero, their energies agreed within 0.13 meV per atom in nine of ten, but about one magnetic run in fifty ended in another state."}, "notes": ["A learned potential took the relaxation's first steps, and DFT finished it. No distortion of lower symmetry was looked for, except any that an order of spins or orbitals brings, so the crystal may be unstable against one.", "The hull is built from a list of measured and predicted phases of these elements, in the same method. Most of those were relaxed by a learned potential and then loosely by DFT, which in a few left the potential's cell as it was.", "The states at the Fermi level are averaged over about 0.1 eV.", "A label such as Mg1 counts that element's sites, in the structure's order.", "The formation energy is relative to hcp Ho (taken without spin, though weak 5d moments would lower it by about 20 meV per atom) and hcp Mg.", "The relaxed crystal is itself among the listed phases, one from the Materials Project.", "Ho is calculated as trivalent, with its 4f electrons held in the core, so their moment and levels are left out. Its PAW file is pslibrary's, regenerated with an added f projector that was set by agreement with VASP.", "Holding 4f in the core leaves false steps in formation energy from one lanthanide to the next. The energy above the hull mostly cancels these steps. A frozen 4f shell overstates the lanthanides' contraction. In our r²SCAN tests against measured cells, insulators' volumes were typically 2% too large with Pr or Nd and 1 to 2% too small with Dy to Tm, against 0.5% too large with Y, La or Lu."], "structure": {"cell": {"a": 6.02, "c": 9.766}, "sites": [["Ho", "4f", "1/3", "2/3", 0.0644], ["Mg", "2a", 0, 0, 0], ["Mg", "6h", 0.8291, 0.6582, 0.25]], "relaxed_in": "r²SCAN", "before_relaxation": {"source": "a calculated one from the Materials Project", "space_group": "P6_3/mmc", "cell": {"a": 6.003, "c": 9.779}, "sites": [["Ho", "4f", "1/3", "2/3", 0.0638], ["Mg", "2a", 0, 0, 0], ["Mg", "6h", 0.8291, 0.6582, 0.25]]}}, "values": {"formation_energy_eV_per_atom": -0.089, "energy_above_hull_meV_per_atom": 0, "band_gap_eV": 0.0, "states_at_fermi_level_per_eV_per_atom": 0.88, "unenhanced_sommerfeld_coefficient_mJ_per_K2_per_mol_of_atoms": 2.08, "density_g_per_cm3": 4.63, "volume_Å3_per_atom": 25.54, "magnetic_order_without_4f_moments": "none", "dimensions_of_bonding": 3, "is_polar": false, "nearest_neighbours_Å": {"Mg–Mg": 2.93, "Ho–Mg": 3.51}, "neighbours": {"Ho": "12 Mg (9 at 3.51 and 3 at 3.53 Å) and 4 Ho (1 at 3.62 and 3 at 3.70 Å)", "Mg1": "6 Mg at 3.02 Å and 6 Ho at 3.53 Å [icosahedron]", "Mg2": "6 Mg (2 at 2.93, 2 at 3.02 and 2 at 3.09 Å) and 6 Ho at 3.51 Å [icosahedron]"}, "lowest_mixture_of_other_formulas": [{"formula": "HoMg3", "space_group": "Fm-3m", "share_of_atoms": 0.667, "formation_energy_eV_per_atom": -0.083, "structure_is_from": "the Materials Project"}, {"formula": "HoMg", "space_group": "Pm-3m", "share_of_atoms": 0.333, "formation_energy_eV_per_atom": -0.093, "structure_is_from": "the Materials Project"}], "energy_above_that_mixture_meV_per_atom": -3}, "notes_on_the_results": {"notes": ["Another structure of this formula, one from the Materials Project in space group Fd-3m, lies 1 meV per atom above the crystal, which counts as a tie, and has nearly the same volume.", "No lower state came from starting with parallel or opposed spins."]}, "run_times": {"relaxation_and_ground_state": ["The learned potential PET-OMat, first guess at the structure, which DFT may not use (12 atoms): 7 s on 4 vCPUs (AMD EPYC).", "Our DFT code, r²SCAN single point, 12 runs (12 atoms): from 9 s (144 k-points, light settings) to 31 s (144 k-points, spin-polarised, light settings) on 4 vCPUs (AMD EPYC), summing to 4.0 min.", "Our DFT code, r²SCAN single point, 4 runs (24 atoms, 72 k-points, spin-polarised, light settings): 14 to 60 s each on 16 vCPUs, summing to 1.8 min.", "Our DFT code, r²SCAN relaxation, 2 runs (12 atoms): 8 s (196 k-points, 5 steps) and 13 s (320 k-points, 4 steps) on 16 vCPUs (AMD EPYC).", "Our DFT code, r²SCAN single point with band energies (12 atoms, 196 k-points, bands at 88 k-points): 10 s on 16 vCPUs (AMD EPYC).", "Together these used 53 vCPU-minutes."]}}